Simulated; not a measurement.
{"film": "amorphous Ga–Zn oxide (Ga:Zn = 1:1)", "defect": "an oxygen vacancy", "method": "Plane-wave PAW DFT in VASP 6.6.1, with the potentials In_d, Ga_d_GW, Zn, O and H, at 450 eV, in a periodic amorphous cell of about 72 metal atoms, made self-consistent at the one k-point (¼, ¼, ¼). Each run begins with a rough one in PBEsol, which in a charged cell gives a BRMIX warning, as it starts from neutral atoms. Every run is a single point at a structure that r²SCAN relaxed in our DFT code, in a cell that a learned potential had quenched. A defect's structure is a minimum from a search about one site. It needn't be the lowest there, nor its charge the stable one. The cell has one defect for about 100 O, and a uniform background cancels any charge. Its O are matched to the perfect film's by the least movement, which also names any vacant site, and a distance from the defect is from the nearest of that site and its H. r²SCAN and LAK are meta-GGAs, and HSE06 is a screened hybrid. A quadrupole coupling, as NMR sees it, is C_Q = eQV_zz/h, where V_zz is the largest principal value in size of the electric field gradient at the nucleus, with the atoms at rest and no spin. η is that tensor's asymmetry, from 0 to 1, and near 1 the sign of C_Q means little. Q is 2.85783 for ²H, −25.58 for ¹⁷O, 772 for ¹¹⁵In, 107 for ⁷¹Ga and 122 for ⁶⁷Zn, in mb (Pyykkö, Mol. Phys. 116, 1328, 2018), the last good to 8%. The cores are frozen, so their polarisation is left out. The atoms described are any H, any hydroxyl's O, the nearest metal to any H on metal and, where electrons are trapped, the nearby metal or pair of metals whose spheres gain most s electrons in r²SCAN. Beside an H, those must also match the metals that hold the electrons in our DFT code. If that leaves no O or no metal, the most changed one is added, which is that within 4 Å whose 1s level the defect moves most, up or down. In, Ga and Zn count as bonded to O within 2.65, 2.35 and 2.5 Å, and to H within 2.45, 2.2 and 2.25, and H to O within 1.3.", "film's_making": "The film is modelled by 8 cubic, periodic and stoichiometric cells of 162 atoms, with no surface and no hydrogen of their own. A learned potential cooled each from a melt, at 10 K/ps from 1,900 to 700 K, at no pressure. r²SCAN relaxed the cells to zero pressure, though a cube keeps a shear stress of about 1 GPa, and aged them: it put a vacancy (neutral, and +2) or a proton at each O, or a hydride beside each metal atom, relaxed, undid that and relaxed again, and kept any form that was over 0.04 eV lower with no O–O or metal–metal bond. A wider search can still find lower ones. A sputtered or ALD film isn't made so, and its structure may differ.", "known_errors": "Against PySCF's r²SCAN with all electrons in 11 small molecules, the gradients at In, Ga and Zn were on average 10 to 12% too small with the usual potentials, and 2 to 4% with semicore ones, which free the next s and p shells. With either they were about 4% too small at O, and 3% too large at H. In four cells of amorphous InGaZnO₄, semicore potentials raised In's by 10%, Ga's by 9% and Zn's by 4%. No value here is corrected for that. In five defects' cells with the usual potentials, a cutoff of 600 eV or four k-points moved an element's in r²SCAN by under 1% on average. No larger cell was tried, and no second code has repeated a film.", "lab_check": "Against seven measured couplings of Zn, Ga and O in crystalline oxides and hydroxides, r²SCAN's median miss was 20%, which misses our bar of 15%, LAK's 20% and HSE06's 18%. r²SCAN's were 20 to 26% too small at three Ga, 43% at the one Zn, and up to 17% too large at three O. With semicore potentials, which we tried afterwards, its median miss was 18%. We found none at In or H, or in a film.", "series": "Quadrupole couplings: oxygen vacancies in amorphous Ga–Zn oxide (Ga:Zn = 1:1)", "cell": {"name": "cell 6, site 87", "atoms_with_no_defect": "Ga36 Zn36 O90", "side_Å": 12.66, "film's_density_g/cm³": 5.17}, "charge": "0", "metals_about_the_vacant_site_in_the_perfect_film": "GaZn2", "atoms_within_4_Å_of_the_defect_or_described_below,_by_their_numbers_in_this_cell,_xyz_in_Å": "the vacant site: 0.00 0.00 0.00; Ga 5: -1.51 0.00 -0.33; Zn 62: 0.19 0.55 1.51; Zn 48: 0.83 -1.50 -0.18; O 125: 2.66 -0.97 -0.45; O 148: -1.90 -0.57 -2.07; O 77: 1.86 1.56 1.67; O 109: -2.61 -1.27 0.57; O 160: -0.79 2.34 1.78; O 152: -0.26 -0.57 3.04; O 82: -0.74 2.13 -2.16; O 156: -2.82 1.40 -0.23; O 150: 0.63 -2.92 1.21; O 116: 0.78 -2.91 -1.63; Zn 65: 2.89 0.12 -2.02; Zn 49: 1.02 3.23 1.23; Zn 69: -0.79 -2.27 -2.73; Ga 0: -0.94 0.84 -3.51; Ga 1: -2.31 2.83 0.88; Ga 2: 0.35 -2.29 2.97; O 93: -1.70 -3.35 -1.13; Zn 50: 0.82 3.25 -2.13", "nuclei": [{"nucleus": "¹⁷O of atom 125", "is": "the most changed O within 4 Å", "neighbours_(and_how_many_O_each_metal_has)": "Ga at 1.83 Å (4 O), Zn at 1.92 Å (3 O), Zn at 1.92 Å (4 O)", "from_the_defect_Å": 2.86, "in_the_perfect_film": "Ga at 1.81 Å (4 O), Zn at 1.91 Å (4 O), Zn at 1.91 Å (4 O)", "moved_from_there_Å": 0.13, "in_the_perfect_film_in_r²SCAN": {"C_Q_MHz": 4.68, "η": 0.9}, "C_Q_MHz": {"r²SCAN": 5.49, "LAK": 5.18, "HSE06": 5.61}, "η": {"r²SCAN": 0.73, "LAK": 0.77, "HSE06": 0.74}}, {"nucleus": "⁷¹Ga of atom 5", "is": "a metal with a share of the trapped electrons", "neighbours": "O at 1.86, 1.91 and 1.91 Å; nearest metal Zn at 2.57 Å", "from_the_defect_Å": 1.55, "in_the_perfect_film": "O at 1.79, 1.83, 1.84 and 1.88 Å; nearest metal Ga at 3.03 Å", "moved_from_there_Å": 0.25, "s_electrons_gained_in_r²SCAN": 0.08, "in_the_perfect_film_in_r²SCAN": {"C_Q_MHz": -19.6, "η": 0.7}, "C_Q_MHz": {"r²SCAN": -21.4, "LAK": -22.6, "HSE06": -22.6}, "η": {"r²SCAN": 0.49, "LAK": 0.47, "HSE06": 0.47}}], "other_atoms_within_4_Å": {"columns": "the atom (and its neighbours), its distance from the defect in Å, C_Q in MHz in the perfect film in r²SCAN, the same here in r²SCAN, LAK and HSE06, and η here in r²SCAN", "rows": ["Zn 62 (3 O, was 4 O) 1.62 23.0 15.9 16.2 16.3 0.85", "Zn 48 (3 O, was 4 O) 1.72 18.7 -15.0 -14.9 -15.1 0.79", "O 148 (Ga3Zn) 2.87 -3.10 -3.82 -3.69 -3.89 0.38", "O 77 (GaZn2) 2.95 4.95 5.39 5.01 5.58 0.68", "O 109 (Ga3) 2.96 5.59 5.65 5.30 5.84 0.50", "O 160 (GaZn3) 3.04 -3.34 -2.60 -2.47 -2.74 0.84", "O 152 (GaZn2) 3.11 5.41 5.40 4.97 5.60 0.71", "O 82 (GaZn2) 3.12 4.34 4.17 4.02 4.23 0.67", "O 156 (Ga3) 3.16 5.91 5.88 5.55 6.05 0.59", "O 150 (GaZn3) 3.22 -3.42 3.62 3.35 3.75 0.67", "O 116 (GaZn3) 3.43 -4.25 -4.72 -4.48 -4.88 0.82", "Zn 65 (4 O) 3.53 30.2 29.0 29.2 29.6 0.69", "Zn 49 (4 O) 3.61 21.1 23.6 23.9 24.1 0.72", "Zn 69 (5 O) 3.63 -19.8 -17.1 -17.4 -17.4 0.88", "Ga 0 (5 O) 3.73 22.3 22.9 23.1 23.8 0.59", "Ga 1 (4 O) 3.76 18.5 14.6 14.7 15.3 0.16", "Ga 2 (4 O) 3.77 -13.6 -14.0 -14.0 -14.9 0.67", "O 93 (GaZn3) 3.92 -2.40 -2.50 -2.39 -2.64 0.54", "Zn 50 (4 O) 3.97 -15.4 -16.5 -16.6 -16.9 0.78"]}, "run_times": ["r²SCAN ground state, with core levels and field gradients, in VASP, 2 runs (161 to 162 atoms): 529 to 542 s each on 16 vCPUs (AMD EPYC, Intel Xeon).", "LAK ground state, with core levels and field gradients, in VASP (161 atoms): 606 s on 16 vCPUs (Intel Xeon).", "HSE06 ground state, with core levels and field gradients, in VASP (161 atoms): 4,182 s on 16 vCPUs (AMD EPYC)."]}